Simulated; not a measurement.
{"formula": "HfZr2NiPd3As4", "space_group": "Pm", "property": "plasma frequency and Fermi velocity", "method": {"name": "r²SCAN", "program": "The DFT code and BoltzTraP2 26.3.1", "known_error": "In our tests on 28 metals, its plasma frequencies missed the measured ones by 13% in the median and were mostly too high, most of all in the magnets Fe and FeSn, at 1.7 and 2.6 times the measured."}, "notes": ["BoltzTraP2 interpolated the bands from 2126 irreducible k-points. The sums over the Fermi surface are at 300 K, without spin–orbit coupling. The plasma frequency is Drude's, unscreened. All electrons are taken to have one mean free path λ, which isn't calculated. Correlations that make electrons heavier are left out."], "caution": "Some of these results are doubtful; see the notes after them.", "structure": {"cell": {"a": 6.599, "b": 3.886, "c": 7.593, "beta": 90.32}, "sites": [["Hf", "1a", 0, 0, 0], ["Zr", "1b", 0.0739, 0.5, 0.6212], ["Zr", "1b", 0.5694, 0.5, 0.4896], ["Ni", "1a", 0.9058, 0, 0.3648], ["Pd", "1a", 0.3897, 0, 0.7536], ["Pd", "1b", 0.1625, 0.5, 0.2478], ["Pd", "1b", 0.6904, 0.5, 0.8779], ["As", "1a", 0.2878, 0, 0.4278], ["As", "1a", 0.7893, 0, 0.6702], ["As", "1b", 0.287, 0.5, 0.9389], ["As", "1b", 0.7748, 0.5, 0.1971]], "relaxed_in": "r²SCAN", "starting_structure": "a calculated one from the Open Quantum Materials Database"}, "values": {"plasma_frequency_eV": 1.01, "rms_fermi_velocity_1e5_m_per_s": 2.69, "resistivity_times_mean_free_path_1e-16_ohm_m2": 138, "lowest_plasma_frequency_eV": 0.77, "highest_plasma_frequency_eV": 1.14, "resistivity_times_mean_free_path_along_best_axis_1e-16_ohm_m2": 102, "resistivity_times_mean_free_path_along_worst_axis_1e-16_ohm_m2": 234}, "ground_state": {"method": "r²SCAN", "program": "dft", "energy_above_hull_meV_per_atom": 18, "magnetic_order": "none"}, "notes_on_the_results": {"notes": ["The plasma frequency is 1.14 eV along b, 1.09 at 21° from [10−1] and 0.77 at 13° from [101], with a root mean square of 1.01. On their own k-mesh, these sums have 0.097 states per eV and atom at the Fermi level.", "The resistivity times λ is 102 × 10⁻¹⁶ Ω m² along b, 129 at 21° from [10−1] and 234 at 13° from [101], with a harmonic mean of 138.", "In this method it has few carriers, whose number rests on a slight overlap of the bands, so these figures are only rough."]}, "run_times": {"this_property": ["r²SCAN single point with band energies, 8 runs (11 atoms, 216 k-points): from 18 s (bands at 105 k-points) to 70 s (bands at 1,063 k-points) on 16 vCPUs (AMD EPYC), summing to 6.3 min.", "BoltzTraP2, band interpolation and Boltzmann transport, 4 runs (11 atoms, 4 bands): from 2 s (105 irreducible k-points) to 21 s (2,126 irreducible k-points) on 4 vCPUs (AMD EPYC), summing to 30 s.", "Together these used 1.7 vCPU-hours."]}}